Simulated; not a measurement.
{"property": "adsorption energy", "adsorbate": "TaCl5", "adsorbate_name": "tantalum pentachloride", "adsorbate_formula": "Cl5Ta", "surface": "bare bixbyite In₂O₃(111)", "series": ["Adsorption of compounds of Ta on bare bixbyite In₂O₃(111), changing the ligands", "Adsorption of the compounds MCl5 on bare bixbyite In₂O₃(111), changing the central atom M", "Adsorption of TaCl5 on bare oxides, changing the oxide", "Adsorption of TaCl5 on bixbyite In₂O₃(111), changing how the surface is ended"], "definition": "The energy of the slab with one adsorbate, less those of the relaxed clean slab and the free adsorbate, so that a negative one means binding. It has no zero-point, thermal or spin–orbit term.", "method": "Plane-wave PAW DFT, with a dipole correction and Gaussian smearing of 0.01 eV, extrapolated to none. r²SCAN+rVV10 relaxed the slabs at a cutoff of 570 eV with the Γ point. rev-vdW-DF2, RPBE-D3, HSE06-D3 and ωB97M-V are self-consistent single points on those structures, at 510 eV (570 for ωB97M-V). D3 is the dftd3 library's, with zero damping for RPBE and Becke–Johnson damping for HSE06. The free adsorbate is in a box, at Γ. The DFT code's cutoffs are the middle of a smooth edge, and its single points have its search for lower electronic states. The slab's runs have no spin, and that with the adsorbate was tested for a magnetic state.", "slab": "The slab was cut from the bulk crystal, with 3 trilayers, of which the lowest is held. Its back is bare and relaxed. Its cell has 72 O and 48 In, and one adsorbate on one side, which is 0.56 per nm².", "search": "The learned potential PET-MAD with D3 and another learned potential proposed poses from 208 starts and 48 further moves. DFT took a few steps in 13 trials, and went on to relax 4. The search was for the whole molecule, and didn't look for its reactions, whose products may lie much lower. Starts were put in contact, so a barrier may lie between the gas and a structure here.", "known_errors": "Against 25 measured energies of small molecules on bare MgO, TiO₂ and ZnO, r²SCAN+rVV10 passed our check. It missed them by 0.12 eV on average (20% of their mean), always binding too strongly, and changes between like cases by 0.08 eV (23%). The other methods' errors in the energies were 9% in rev-vdW-DF2, 17% in RPBE-D3, 24% in HSE06-D3 and 19% in ωB97M-V. None of those adsorbates had Cl or Ta, so this case counts as unchecked. In 76 adsorptions of molecules on silicon and, less often, its oxide and nitride, mostly weak ones, the mean differences from our values corrected to CCSD(T) were 8% (0.05 eV) for r²SCAN+rVV10, 10% for rev-vdW-DF2, 12% for ωB97M-V, 15% for RPBE-D3 and 17% for HSE06-D3. In 70 random cases, two searches that were at least as thorough as this one differed by over 0.05 eV in five (by up to 1.2 eV, or about 50%), and in a sixth only one of them found a minimum with the molecule whole. So a lower structure is missed in a few per cent or more. In 25 cases, 1.3 to 2 times the area moved the energy by 0.02 eV on average (1%), and 0.19 at most. In 27 cases on nine crystalline faces, a slab half as thick again moved it by 0.01 eV on average (1%) and 0.08 at most, but on rutile TiO₂(110) the thickness moved it by up to 0.3 eV (12%).", "doubts": ["Some of these results are doubtful; see the notes after them."], "adsorption_energy_eV": {"r²SCAN+rVV10": -3.07, "rev-vdW-DF2": -2.52, "RPBE-D3": -2.43, "HSE06-D3": -3.29, "ωB97M-V": -3.29}, "agreement": "The 5 functionals agree on the sign. They span 0.86 eV, or 28% of r²SCAN+rVV10's value.", "lower_product_from_another_start": {"about": "So in r²SCAN+rVV10 the whole adsorbate is at best metastable. The barrier to this wasn't calculated and may be high, and other products may lie lower.", "binding": "It is split into Cl4Ta (bonded to the surface's In and O) and Cl (bonded to the surface's In). Within the adsorbate 1 Ta–Cl bond opened. Within the slab 2 In–O bonds opened.", "energy_from_the_same_zero_eV": {"r²SCAN+rVV10": -3.84, "rev-vdW-DF2": -3.07, "RPBE-D3": -2.87, "HSE06-D3": -4.18, "ωB97M-V": -4.18}}, "in_r²SCAN+rVV10": {"geometry": {"about": "A bond here is a distance within 0.4 Å of the sum of two covalent radii, or 0.3 Å with H.", "binding": "Its Ta is bonded to 1 O of the surface; 1 of its Cl is bonded to 1 In of the surface.", "bonds_to_the_surface": {"adsorbate Ta (which had bonds to 5 Cl) to surface O (which had bonds to 3 In)": {"ang": [1.93], "bond_index_ICOBI": [0.93]}, "adsorbate Cl (which had bonds to 1 Ta) to surface In (which had bonds to 5 O)": {"ang": [2.6], "bond_index_ICOBI": [0.42]}}, "height_of_its_lowest_Cl_over_the_outermost_O_ang": 0.96, "its_most_changed_bonds_free_and_adsorbed_ang": {"Ta–Cl": [[2.319, 2.827], [2.267, 2.341], [2.267, 2.333], [2.319, 2.258]]}, "largest_move_in_the_slab_but_for_H_ang": {"O": 0.28}, "shortest_distance_to_its_periodic_images_ang": 9.79}, "parts_of_the_energy_eV": {"straining_the_slab": 1.06, "straining_the_adsorbate": 2.15, "joining_the_two_in_those_shapes": -6.28}, "rVV10's_term_within_the_whole_eV": -0.59, "bader_charges_e": {"net_on_the_adsorbate's_atoms": -0.21, "at_its_closest_bonds_before_and_after": {"adsorbate Ta (which had bonds to 5 Cl)": [2.56, 2.67], "surface O (which had bonds to 3 In)": [-1.24, -1.26], "adsorbate Cl (which had bonds to 1 Ta)": [-0.54, -0.68], "surface In (which had bonds to 5 O)": [1.89, 1.93]}}, "dipole_of_the_free_adsorbate_debye": 0.01, "shift_of_the_vacuum_level_on_adsorption_eV": 0.68, "vibrations": {"about": "Harmonic and unscaled. The slab is fixed but for atoms bonded to the adsorbate (unless 6.5 or more times as heavy as their partner), so some modes are partly the slab's. The zero-point change is with all of it fixed. The adsorbed list has only modes with over 12% of their kinetic energy on the adsorbate, so it may lack the Ta–O stretching against the surface, in which mostly the slab's lighter atom moves. Modes against the surface are rough, and those under 100 cm⁻¹ aren't listed.", "free_per_cm": [406, 405, 405, 365, 332, 188, 187, 167, 141, 141], "adsorbed_per_cm": [400, 370, 350, 343, 328, 313, 232, 207, 190, 180, 174, 161, 148, 134, 119, 111, 103], "change_of_zero_point_energy_on_adsorption_eV": 0.02}, "other_relaxed_structures": [{"binding": "Its Ta is bonded to 1 O of the surface; 2 of its Cl are each bonded to 1 In of the surface.", "closest_bonds": ["adsorbate Ta (which had bonds to 5 Cl) to surface O (which had bonds to 3 In), 1.91 Å", "adsorbate Cl (which had bonds to 1 Ta) to surface In (which had bonds to 5 O), 2.60 Å"], "energy_from_the_same_zero_eV": -3.0}], "structure": {"about": "In Å, from the slab's nearest atom, with z along the outward normal.", "cell_ang": [[14.324, 0.0, 0.0], [-7.162, 12.405, 0.0], [0.0, 0.0, 29.0]], "adsorbate": ["Ta -0.33 -0.05 1.90", "Cl -0.60 2.27 1.87", "Cl -1.57 -0.07 3.88", "Cl -0.48 -2.37 1.87", "Cl 1.79 0.02 2.67", "Cl -2.92 -0.05 0.77"], "nearest_atoms_of_the_slab": ["O 0.00 0.00 0.00", "In -1.72 1.25 -1.14", "O -1.79 3.35 -0.73", "O -1.65 -3.14 -0.84", "O -1.84 -0.66 -2.10", "In -3.37 -2.19 -1.51", "O 1.46 -3.06 -0.67", "O 1.77 3.03 -0.27", "O -3.64 1.75 -1.94", "O 3.39 -0.01 -0.29", "In -0.11 -1.85 -1.43", "O -5.12 -1.09 -1.69", "In -5.57 1.11 -1.35", "In 0.15 4.00 -1.32", "In 1.74 1.07 -1.11"]}}, "orbital_levels_from_the_vacuum_eV": {"about": "A thin slab's edges differ from a thick crystal's, and may be those of either face. An empty level within 1.2 eV of the vacuum is left out.", "r²SCAN+rVV10": {"clean_slab_over_the_whole_zone": {"highest_filled": -6.5, "lowest_empty": -5.09}, "free_adsorbate": {"highest_filled": -8.12, "lowest_empty": -4.33}, "with_the_adsorbate_on_the_mesh": {"highest_filled": -7.19, "lowest_empty": -5.73, "shares_of_those_on_the_adsorbate": [0.07, 0.01]}}, "HSE06": {"clean_slab_over_the_whole_zone": {"highest_filled": -7.18, "lowest_empty": -4.79}, "free_adsorbate": {"highest_filled": -8.75, "lowest_empty": -4.07}, "with_the_adsorbate_on_the_mesh": {"highest_filled": -7.88, "lowest_empty": -5.48, "shares_of_those_on_the_adsorbate": [0.41, 0.01]}}}, "notes_on_the_results": {"doubts": ["It counts as whole, but has 1 Ta–Cl bond stretched by over 18%, and so has gone part of the way to a reaction."]}, "runs_below": "They are those on the slab with its adsorbate, and any that ran out of memory. The references' had like inputs, and are left out with their warnings. The first steps were stopped after six on purpose, which the DFT code can call a failure.", "run_times": ["relaxations with a learned potential, and not DFT (126 atoms): 27 s on one shared H100.", "search for poses with the learned potential PET-MAD-S 1.6.0 and D3 (126 atoms): 1,415 s on 16 vCPUs (AMD EPYC).", "r²SCAN+rVV10 first steps from several poses in the DFT code, 4 runs (126 atoms): 249 to 1,160 s each on 8 vCPUs (AMD EPYC, Intel Xeon).", "r²SCAN+rVV10 relaxation, 4 runs (126 atoms): 93 to 607 s each on 8 vCPUs (AMD EPYC, Intel Xeon).", "r²SCAN+rVV10 forces at displaced structures, for vibrations, in the DFT code (126 atoms): 2,093 s on 8 vCPUs (AMD EPYC).", "r²SCAN+rVV10 single point, 3 runs (126 atoms): 147 to 483 s each on 16 vCPUs (AMD EPYC, Intel Xeon).", "rev-vdW-DF2 and RPBE single points, 2 runs (126 atoms): 138 to 184 s each on 8 vCPUs (Intel Xeon).", "HSE06 single point, 2 runs (126 atoms): 1,223 to 1,612 s each on 8 vCPUs (Intel Xeon).", "run in the DFT code that needed more memory, 2 runs: 930 to 1,257 s each on 8 vCPUs (AMD EPYC, Intel Xeon).", "ωB97M-V single point, 2 runs (126 atoms): 1,148 to 1,338 s each on 16 vCPUs (AMD EPYC, Intel Xeon)."]}